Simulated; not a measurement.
{"formula": "CaNpZrO6", "space_group": "P-31c", "property": "magnetic ground state among collinear orders", "method": {"name": "r²SCAN+U (U = 1 eV on Np)", "program": "dft", "known_error": "Our tests don't give its error for the magnetic order of a compound of Np or Pu, and it can choose the wrong order, or give one to a crystal that really has none."}, "notes": ["The moments are spins alone, and a site's is that within a sphere whose radius is about 0.4 of its atom's shortest bond.", "The values with spin–orbit coupling rest on a further run, with no atom moved and the spins started along c. All the others leave it out. A small change in an actinide's spin doesn't show that the coupling matters little.", "The moments on neptunium are the spins alone, without the orbital moment, which opposes the spin and is usually as large or larger. The real moments on neptunium, and their order, may be quite different, or they may vanish.", "With spin–orbit coupling a gap in r²SCAN+U is usually too narrow, so it needn't be nearer the real one than the gap without."], "caution": "Some of these results are doubtful; see the notes after them.", "structure": {"cell": {"a": 5.597, "c": 9.615}, "sites": [["Ca", "2b", 0, 0, 0], ["Np", "2c", "1/3", "2/3", 0.25], ["Zr", "2d", "2/3", "1/3", 0.25], ["O", "12i", 0.0053, 0.3639, 0.1392]], "relaxed_in": "r²SCAN+U (U = 1 eV on Np)", "starting_structure": "a calculated one from the Alexandria database"}, "values": {"magnetic_order": "ferromagnetic", "kind_of_order_is_decided_in_this_method": false, "net_moment_μB_per_formula_unit": 1.0, "magnetisation_T": 0.089, "site_moments_μB": {"Np": 1.05, "O": -0.05}, "with_spin_orbit": {"sizes_of_spin_moments_μB": {"Np": 0.96}, "net_spin_moment_μB_per_formula_unit": 0.94}, "without_it_on_the_same_k_points": {"sizes_of_spin_moments_μB": {"Np": 1.05}, "net_spin_moment_μB_per_formula_unit": 1.0}, "list_of_orders": [{"order": "parallel spins", "energy_meV_per_magnetic_atom": 0}, {"order": "spins opposed in none of the Np–Np pairs at 5.60 Å and half at 5.79 Å", "energy_meV_per_magnetic_atom": 0.1}, {"order": "spins opposed in none of the Np–Np pairs at 5.60 Å and all at 5.79 Å", "energy_meV_per_magnetic_atom": 0.2}, {"order": "spins opposed in 2/3 of the Np–Np pairs at 5.60 Å and 1/3 at 5.79 Å", "energy_meV_per_magnetic_atom": 0.3}]}, "ground_state": {"method": "r²SCAN+U", "program": "dft", "energy_above_hull_meV_per_atom": 88}, "notes_on_the_results": {"notes": ["By their coarse meshes of k-points, the list's energies can be several meV off.", "The lowest orders that were compared lie within 1 meV per magnetic atom of each other, so in this method the crystal would order only below about 10 K, if at all, unless other pairs of spins couple more strongly.", "The magnetic order is undecided, since the lowest states are too close to rank with confidence. One of them has opposed spins and no net moment, and the values are for another.", "This is the lowest state found from seven collinear starts. The list's distances and energies, per Np, are from rougher runs with fewer k-points, on the structure relaxed from parallel spins. The gap depends on the order: in r²SCAN+U and on the same k-points, another state, with opposed spins and no net moment, has a gap that is 0.11 eV wider. The list leaves out further states, from +0.3 up.", "The electrons with a U may settle in several states, and this is the lowest that a search found in this cell."]}}